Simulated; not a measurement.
{"formula": "AgZn2GaO4", "space_group": "I-42m", "property": "point defect", "of": {"defect": "Al on Zn's site"}, "method": {"name": "HSE06 supercell at one k-point, with the atoms held where r²SCAN left them after a search in PBEsol, and corrected for its size", "program": "VASP 6.6.1, with our DFT code for the band gap and the permittivities, and pydefect 0.10.1 for the correction"}, "notes": ["Charges from +1 to −1 were calculated, in a supercell of 64 atoms whose images lie 9.7 Å apart. There, at one mean-value k-point, away from Γ, VASP relaxed nine defect structures with PBEsol, and then, with r²SCAN, the best at each charge that the defect held. A relaxation stops, often at its first step in the second functional, once it is predicted to gain under 4 meV more in the first or 8 meV in the second, and that gain is counted. One that runs out of steps may have up to 50 meV left. The size correction (after Kumagai and Oba) uses a static permittivity of 9.4 to 10.9 by axis.", "Only the nearest neighbours are listed, so longer bonds may be left out.", "A shallow level's depth isn't the hybrid's own, since the model takes its mass and permittivity from the study in r²SCAN.", "The remaining notes are on the crystal's structure and ground state.", "r²SCAN puts Cu's and Ag's filled d levels too high, so such a compound's gap is typically 0.8 to 1.5 eV too narrow, and can close."], "caution": "Some of these results are doubtful; see the notes after them.", "values": {"host_band_gap_eV": 1.65, "stable_charges": [1, 0], "further_charges_may_be_stable": true, "transition_levels": [{"charges": "+1/0", "above_valence_band_eV": 1.62, "below_conduction_band_eV": 0.03, "kind": "shallow donor"}]}, "structure": {"cell": {"a": 4.84, "c": 8.588}, "sites": [["Ag", "2a", 0, 0, 0], ["Zn", "4d", 0, 0.5, 0.25], ["Ga", "2b", 0, 0, 0.5], ["O", "8i", 0.2091, 0.2091, 0.3637]], "relaxed_in": "r²SCAN", "starting_structure": "a calculated one from the Alexandria database"}, "ground_state": {"method": "r²SCAN", "program": "our DFT code", "energy_above_hull_meV_per_atom": 79, "magnetic_order": "none"}, "notes_on_the_results": {"notes": ["VASP then ran HSE06 on two of the defect's structures and on the perfect cell, with the atoms held. Those are the states that were stable in r²SCAN or might become so, and the hybrid hasn't tested any other charge. The valence-band top is the perfect cell's highest level, moved by r²SCAN's step from its k-point to the true top, and the gap of 1.6 eV is HSE06's by our DFT code.", "As the Fermi level rises through the gap, the defect's charge goes from +1 to 0. (+1/0) is shallow: no deeper state of its electron was found, and a hydrogen-like model with a calculated band mass of 0.19 free-electron masses binds it by roughly 0.027 eV. No negative state was found to be stable in the gap.", "Counting from the valence-band top, the study from r²SCAN's energies, in the same gap, has (+1/0) shallow, about 0.027 eV from the conduction-band bottom by a hydrogen-like model.", "At a charge of +1, it has 4 O at 1.80 Å, where Zn had 4 O at 1.99 Å.", "In HSE06 some of the charge is in a band at a charge of 0, so that state is left out.", "At a charge of −1 the extra electrons spread widely from each of the search's usual starting structures that settled in PBEsol, whose conduction band lies too low. So three distorted starting structures were relaxed again at a k-point where that band lies 1.03 eV higher. None gave a settled structure with those electrons localised in the gap. A DX centre isn't ruled out.", "These further numbers aren't settled. A state at a charge of 0 isn't counted, since some of the charge is in a band. If it is counted, then by HSE06's own states, at +1 and 0, (+1/0) lies 0.54 eV inside the conduction band. The energy of so spread an electron depends on the cell. At its one k-point, the perfect crystal's lowest empty level lies 0.93 eV above the conduction-band bottom, and the electron gains up to 0.16 eV by exchange with itself."], "on_the_method": {"known_error": "Twenty donors' levels were 0.13 eV from measured ones on average, but the eight deeper than 0.1 eV were 0.3 off and the worst 1.2."}}, "run_times": {"this_property": ["Our DFT code, r²SCAN single point (8 atoms, 5×5×5 k-mesh): 4 s on 4 vCPUs (AMD EPYC 9R45).", "Our DFT code, HSE06 single point (8 atoms, 6×6×6 k-mesh): 22 s on 16 vCPUs (AMD EPYC).", "Our DFT code, r²SCAN single point with band energies (8 atoms, 6×6×6 k-mesh, bands at 4 k-points): 7 s on 4 vCPUs (AMD EPYC).", "Our DFT code, r²SCAN DFPT Γ-point phonons, permittivity and Born charges with their ground state (8 atoms, 432 k-points, 12×12×12 k-mesh for the density and further k-points of its own for the field's response): 2.1 min on 16 vCPUs (AMD EPYC).", "pydefect, finite-size charge corrections, 9 runs: 2 s each on 4 vCPUs, summing to 18 s.", "Its runs, timed or not, include those on the perfect crystal, and the semilocal search for the defect's structures."]}}